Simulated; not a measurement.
{"formula": "Ti3InN", "space_group": "Cmcm", "property": "Bader charges", "method": {"name": "r²SCAN, with Bader's analysis of the density", "program": "our DFT code", "known_error": "In our tests on over 100 crystals, our DFT code's and VASP's mean charges of an element differed by 0.01 e in the median, and by about 0.3 e at most, in perchlorates, where our DFT code's match a calculation with all the electrons."}, "notes": ["Sites are numbered by element in the order of the structure's list, and are given only where an element's atoms differ by 0.05 e or more.", "A Bader charge is not an oxidation state: in a salt it's usually smaller, and in an alloy it also counts how the atoms share the space.", "Our own script averages the atoms' charges, and gives any maximum of the density on a bond between two like atoms of a non-metal or metalloid to those atoms.", "Electrons between the atoms, as in an electride, count as an atom's unless the density has a maximum there."], "values": {"mean_charges_e": {"Ti": 1.15, "In": -1.47, "N": -2.0}, "charges_of_unlike_sites_e": {"Ti1": 0.98, "Ti2": 1.24}, "mean_basin_volumes_Å3": {"Ti": 11.9, "In": 27.3, "N": 11.9}}, "structure": {"cell": {"a": 3.098, "b": 11.34, "c": 8.536}, "sites": [["Ti", "4c", 0, 0.0271, 0.25], ["Ti", "8f", 0, 0.3843, 0.0333], ["In", "4c", 0, 0.7453, 0.25], ["N", "4a", 0, 0, 0]], "relaxed_in": "r²SCAN", "starting_structure": "a calculated one from the Open Quantum Materials Database"}, "ground_state": {"method": "r²SCAN", "program": "our DFT code", "energy_above_hull_meV_per_atom": 0, "magnetic_order": "none"}, "run_times": {"this_property": ["Our DFT code, r²SCAN single point with Bader charges (10 atoms, 648 k-points): 39 s on 4 vCPUs (Intel Xeon)."]}}